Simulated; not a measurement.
{"series": "Ions by the loss of X from B(AsH3)X, in the gas", "what_changes": "the ligand X", "about": "These values are gathered from the members' own records, and the series may have further members that aren't given here. A pair of members is compared in the methods that have both. The methods disagree on it if two put it in opposite orders, each by more than any stated margin, and it's otherwise too close to tell if one is within that margin. Signs are counted likewise. A percentage is null where the mean size is within the margin. Agreement between methods doesn't show that they're right.", "quantities": [{"quantity": "the threshold at 0 K of dissociative attachment, with the electron on what is lost, in eV", "methods_and_checks": ["A threshold is the least energy that an electron has to bring for the parts at rest, with no barrier or resonance calculated, and a negative one means that the step gives out energy. Single points in PySCF, in a triple-zeta basis with diffuse functions (quadruple zeta for CCSD(T)), on ωB97X-D3(BJ) structures, with a shared spin–orbit shift and, unless the value is vertical, zero-point energy. A member may never have been made. Each ion has the lowest form that any start reached. Other isomers weren't searched for, and may lie lower. Thresholds of attachment aren't checked against measurements."], "members": [{"member": "e⁻ + BH(AsH3) → B(AsH3) + H⁻ (X = H)", "note": "The methods disagree on the spin of BH(AsH3): the singlet is lower in ωB97M-V, by up to 0.08 eV. The relaxed BH(AsH3) is taken as the triplet in every method. One start of BH(AsH3) rearranged or fell apart, and ended 3.5 eV lower in the search's def2-SVP. The values are for the intact form.", "ωB97M-V": 2.76, "PBE0-D3(BJ)": 3.13, "r²SCAN-D4": 3.17, "B2GP-PLYP-D3(BJ)": 3.07, "CCSD(T)": 2.77}, {"member": "e⁻ + BMe(AsH3) → B(AsH3) + CH3⁻ (X = Me)", "note": "The methods disagree on the spin of BMe(AsH3): the triplet is lower in PBE0-D3(BJ) and r²SCAN-D4, by up to 0.18 eV. The relaxed BMe(AsH3) is taken as the singlet in every method.", "ωB97M-V": 3.83, "PBE0-D3(BJ)": 3.69, "r²SCAN-D4": 3.55, "B2GP-PLYP-D3(BJ)": 3.74, "CCSD(T)": 3.65}, {"member": "e⁻ + BCl(AsH3) → B(AsH3) + Cl⁻ (X = Cl)", "note": "BCl(AsH3) has its AsH3 only loosely held, 3.1 Å from B at the nearest, with no true bond.", "ωB97M-V": 1.59, "PBE0-D3(BJ)": 1.35, "r²SCAN-D4": 1.28, "B2GP-PLYP-D3(BJ)": 1.46, "CCSD(T)": 1.5}], "agreement": {"margin": 0.05, "all methods": {"on_each_member's_sign": {"agree": 3, "disagree": 0}, "on_each_pair's_order": {"agree": 3, "disagree": 0}}, "PBE0-D3(BJ) against ωB97M-V": {"on_each_member's_sign": {"agree": 3, "disagree": 0}, "on_each_pair's_order": {"agree": 3, "disagree": 0}, "mean_difference": -0.00333, "mean_absolute_difference_as_percent_of_the_mean_size": 9.2, "mean_absolute_difference_in_changes_between_members_as_percent_of_their_mean_size": 27.2}, "r²SCAN-D4 against ωB97M-V": {"on_each_member's_sign": {"agree": 3, "disagree": 0}, "on_each_pair's_order": {"agree": 3, "disagree": 0}, "mean_difference": -0.06, "mean_absolute_difference_as_percent_of_the_mean_size": 12.2, "mean_absolute_difference_in_changes_between_members_as_percent_of_their_mean_size": 32.1}, "B2GP-PLYP-D3(BJ) against ωB97M-V": {"on_each_member's_sign": {"agree": 3, "disagree": 0}, "on_each_pair's_order": {"agree": 3, "disagree": 0}, "mean_difference": 0.03, "mean_absolute_difference_as_percent_of_the_mean_size": 6.5, "mean_absolute_difference_in_changes_between_members_as_percent_of_their_mean_size": 19.6}, "CCSD(T) against ωB97M-V": {"on_each_member's_sign": {"agree": 3, "disagree": 0}, "on_each_pair's_order": {"agree": 3, "disagree": 0}, "mean_difference": -0.0867, "mean_absolute_difference_as_percent_of_the_mean_size": 3.4, "mean_absolute_difference_in_changes_between_members_as_percent_of_their_mean_size": 8.5}}}, {"quantity": "the threshold at 0 K of dissociative ionisation, in eV", "methods_and_checks": ["A threshold is the least energy that an electron has to bring for the parts at rest, with no barrier or resonance calculated, and a negative one means that the step gives out energy. Single points in PySCF, in a triple-zeta basis with diffuse functions (quadruple zeta for CCSD(T)), on ωB97X-D3(BJ) structures, with a shared spin–orbit shift and, unless the value is vertical, zero-point energy. A member may never have been made. Each ion has the lowest form that any start reached. Other isomers weren't searched for, and may lie lower. The check that follows covers only the members that are marked as within it. On 16 measured thresholds of dissociative ionisation (of halomethanes, three hydrides and three carbonyls), ωB97M-V is off by a mean of 0.25 eV (2.1%), which passes the limit of 3% that was set beforehand, as do its trends."], "members": [{"member": "e⁻ + BH(AsH3) → B(AsH3)⁺ + H + 2 e⁻ (X = H)", "note": "The methods disagree on the spin of BH(AsH3): the singlet is lower in ωB97M-V, by up to 0.08 eV. The relaxed BH(AsH3) is taken as the triplet in every method. One start of BH(AsH3) rearranged or fell apart, and ended 3.5 eV lower in the search's def2-SVP. The values are for the intact form.", "ωB97M-V": 10.15, "PBE0-D3(BJ)": 10.64, "r²SCAN-D4": 10.92, "B2GP-PLYP-D3(BJ)": 10.33, "CCSD(T)": 10.15}, {"member": "e⁻ + BMe(AsH3) → B(AsH3)⁺ + CH3 + 2 e⁻ (X = Me)", "note": "The methods disagree on the spin of BMe(AsH3): the triplet is lower in PBE0-D3(BJ) and r²SCAN-D4, by up to 0.18 eV. The relaxed BMe(AsH3) is taken as the singlet in every method.", "ωB97M-V": 10.51, "PBE0-D3(BJ)": 10.55, "r²SCAN-D4": 10.49, "B2GP-PLYP-D3(BJ)": 10.44, "CCSD(T)": 10.37}, {"member": "e⁻ + BCl(AsH3) → B(AsH3)⁺ + Cl + 2 e⁻ (X = Cl)", "note": "BCl(AsH3) has its AsH3 only loosely held, 3.1 Å from B at the nearest, with no true bond.", "ωB97M-V": 11.81, "PBE0-D3(BJ)": 11.8, "r²SCAN-D4": 11.92, "B2GP-PLYP-D3(BJ)": 11.72, "CCSD(T)": 11.69}], "agreement": {"margin": 0.05, "all methods": {"on_each_member's_sign": {"agree": 3, "disagree": 0}, "on_each_pair's_order": {"agree": 2, "disagree": 1}}, "PBE0-D3(BJ) against ωB97M-V": {"on_each_member's_sign": {"agree": 3, "disagree": 0}, "on_each_pair's_order": {"agree": 2, "disagree": 1}, "mean_difference": 0.173, "mean_absolute_difference_as_percent_of_the_mean_size": 1.7, "mean_absolute_difference_in_changes_between_members_as_percent_of_their_mean_size": 30.1}, "r²SCAN-D4 against ωB97M-V": {"on_each_member's_sign": {"agree": 3, "disagree": 0}, "on_each_pair's_order": {"agree": 2, "disagree": 1}, "mean_difference": 0.287, "mean_absolute_difference_as_percent_of_the_mean_size": 2.8, "mean_absolute_difference_in_changes_between_members_as_percent_of_their_mean_size": 47.6}, "B2GP-PLYP-D3(BJ) against ωB97M-V": {"on_each_member's_sign": {"agree": 3, "disagree": 0}, "on_each_pair's_order": {"agree": 3, "disagree": 0}, "mean_difference": 0.00667, "mean_absolute_difference_as_percent_of_the_mean_size": 1.0, "mean_absolute_difference_in_changes_between_members_as_percent_of_their_mean_size": 16.3}, "CCSD(T) against ωB97M-V": {"on_each_member's_sign": {"agree": 3, "disagree": 0}, "on_each_pair's_order": {"agree": 3, "disagree": 0}, "mean_difference": -0.0867, "mean_absolute_difference_as_percent_of_the_mean_size": 0.8, "mean_absolute_difference_in_changes_between_members_as_percent_of_their_mean_size": 8.4}}}, {"quantity": "the threshold at 0 K of dissociative attachment, with the electron on what remains, in eV", "methods_and_checks": ["A threshold is the least energy that an electron has to bring for the parts at rest, with no barrier or resonance calculated, and a negative one means that the step gives out energy. Single points in PySCF, in a triple-zeta basis with diffuse functions (quadruple zeta for CCSD(T)), on ωB97X-D3(BJ) structures, with a shared spin–orbit shift and, unless the value is vertical, zero-point energy. A member may never have been made. Each ion has the lowest form that any start reached. Other isomers weren't searched for, and may lie lower. Thresholds of attachment aren't checked against measurements."], "members": [{"member": "e⁻ + BH(AsH3) → B(AsH3)⁻ (rearranged) + H (X = H)", "note": "B(AsH3)⁻ has 2 stretched or broken As–H bonds (2.71, 2.78 Å) and 2 new B–H contacts at a bonding distance (1.21 Å). So this value isn't comparable with an intact ion's. That form came from a start with a ligand already split, which anions with most other ligands didn't have. The methods disagree on the spin of BH(AsH3): the singlet is lower in ωB97M-V, by up to 0.08 eV. The relaxed BH(AsH3) is taken as the triplet in every method. One start of BH(AsH3) rearranged or fell apart, and ended 3.5 eV lower in the search's def2-SVP. The values are for the intact form.", "ωB97M-V": -2.67, "PBE0-D3(BJ)": -2.38, "r²SCAN-D4": -2.23, "B2GP-PLYP-D3(BJ)": -2.61, "CCSD(T)": -2.6}, {"member": "e⁻ + BMe(AsH3) → B(AsH3)⁻ (rearranged) + CH3 (X = Me)", "note": "B(AsH3)⁻ has 2 stretched or broken As–H bonds (2.71, 2.78 Å) and 2 new B–H contacts at a bonding distance (1.21 Å). So this value isn't comparable with an intact ion's. That form came from a start with a ligand already split, which anions with most other ligands didn't have. The methods disagree on the spin of BMe(AsH3): the triplet is lower in PBE0-D3(BJ) and r²SCAN-D4, by up to 0.18 eV. The relaxed BMe(AsH3) is taken as the singlet in every method.", "ωB97M-V": -2.31, "PBE0-D3(BJ)": -2.47, "r²SCAN-D4": -2.66, "B2GP-PLYP-D3(BJ)": -2.5, "CCSD(T)": -2.39}, {"member": "e⁻ + BCl(AsH3) → B(AsH3)⁻ (rearranged) + Cl (X = Cl)", "note": "BCl(AsH3) has its AsH3 only loosely held, 3.1 Å from B at the nearest, with no true bond. B(AsH3)⁻ has 2 stretched or broken As–H bonds (2.71, 2.78 Å) and 2 new B–H contacts at a bonding distance (1.21 Å). So this value isn't comparable with an intact ion's. That form came from a start with a ligand already split, which anions with most other ligands didn't have.", "ωB97M-V": -1.02, "PBE0-D3(BJ)": -1.22, "r²SCAN-D4": -1.23, "B2GP-PLYP-D3(BJ)": -1.22, "CCSD(T)": -1.07}], "agreement": {"margin": 0.05, "all methods": {"on_each_member's_sign": {"agree": 3, "disagree": 0}, "on_each_pair's_order": {"agree": 2, "disagree": 1}}, "PBE0-D3(BJ) against ωB97M-V": {"on_each_member's_sign": {"agree": 3, "disagree": 0}, "on_each_pair's_order": {"agree": 2, "disagree": 1}, "mean_difference": -0.0233, "mean_absolute_difference_as_percent_of_the_mean_size": 10.8, "mean_absolute_difference_in_changes_between_members_as_percent_of_their_mean_size": 29.7}, "r²SCAN-D4 against ωB97M-V": {"on_each_member's_sign": {"agree": 3, "disagree": 0}, "on_each_pair's_order": {"agree": 2, "disagree": 1}, "mean_difference": -0.04, "mean_absolute_difference_as_percent_of_the_mean_size": 16.7, "mean_absolute_difference_in_changes_between_members_as_percent_of_their_mean_size": 47.9}, "B2GP-PLYP-D3(BJ) against ωB97M-V": {"on_each_member's_sign": {"agree": 3, "disagree": 0}, "on_each_pair's_order": {"agree": 3, "disagree": 0}, "mean_difference": -0.11, "mean_absolute_difference_as_percent_of_the_mean_size": 7.5, "mean_absolute_difference_in_changes_between_members_as_percent_of_their_mean_size": 15.8}, "CCSD(T) against ωB97M-V": {"on_each_member's_sign": {"agree": 3, "disagree": 0}, "on_each_pair's_order": {"agree": 3, "disagree": 0}, "mean_difference": -0.02, "mean_absolute_difference_as_percent_of_the_mean_size": 3.3, "mean_absolute_difference_in_changes_between_members_as_percent_of_their_mean_size": 9.1}}}]}